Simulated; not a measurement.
{"formula": "Zr5AgSn3", "space_group": "P6_3/mcm", "property": "Bader charges", "method": {"name": "r²SCAN, with Bader's analysis of the density", "program": "our DFT code", "known_error": "In our tests on over 100 crystals, our DFT code's and VASP's mean charges of an element differed by 0.01 e in the median, and by about 0.3 e at most, in perchlorates, where our DFT code's match a calculation with all the electrons."}, "notes": ["Sites are numbered by element in the order of the structure's list, and are given only where an element's atoms differ by 0.05 e or more.", "A Bader charge is not an oxidation state: in a salt it's usually smaller, and in an alloy it also counts how the atoms share the space.", "Our own script averages the atoms' charges, and gives any maximum of the density on a bond between two like atoms of a non-metal or metalloid to those atoms.", "Electrons between the atoms, as in an electride, count as an atom's unless the density has a maximum there.", "The values leave out spin–orbit coupling."], "values": {"mean_charges_e": {"Zr": 1.12, "Ag": -0.93, "Sn": -1.57}, "charges_of_unlike_sites_e": {"Zr1": 0.92, "Zr2": 1.26}, "mean_basin_volumes_Å3": {"Zr": 17.1, "Ag": 21.8, "Sn": 29.4}}, "structure": {"cell": {"a": 8.735, "c": 5.925}, "sites": [["Zr", "4d", "1/3", "2/3", 0], ["Zr", "6g", 0.2843, 0, 0.25], ["Ag", "2b", 0, 0, 0], ["Sn", "6g", 0.6235, 0, 0.25]], "relaxed_in": "r²SCAN", "starting_structure": "a calculated one from the Materials Cloud three-dimensional crystals database, as copied in the data set Massive Atomic Diversity"}, "ground_state": {"method": "r²SCAN", "program": "our DFT code", "energy_above_hull_meV_per_atom": 13, "magnetic_order": "none"}, "run_times": {"this_property": ["Our DFT code, r²SCAN single point with Bader charges (18 atoms, 324 k-points): 16 s on 16 vCPUs (AMD EPYC)."]}}